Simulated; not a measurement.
{"property": "adsorption energy", "adsorbate": "MoF6", "adsorbate_name": "molybdenum hexafluoride", "adsorbate_formula": "F6Mo", "surface": "bare CoSi₂(111), ending in a Si–Co–Si trilayer", "series": ["Adsorption of compounds of Mo on bare CoSi₂(111), ending in a Si–Co–Si trilayer, changing the ligands", "Adsorption of the compounds MF6 on bare CoSi₂(111), ending in a Si–Co–Si trilayer, changing the central atom M", "Adsorption of MoF6 on bare silicides and aluminides, changing the compound"], "definition": "The energy of the slab with one adsorbate, less those of the relaxed clean slab and the free adsorbate, so that a negative one means binding. It has no zero-point, thermal or spin–orbit term.", "method": "Plane-wave PAW DFT, with a dipole correction and Gaussian smearing of 0.2 eV, extrapolated to none. r²SCAN+rVV10 relaxed the slabs at a cutoff of 570 eV with a shifted 3×3 mesh. rev-vdW-DF2 and vdW-DF2 each relaxed the lowest structure and its references again, with no search of its own (so a looser form may be lower in it) and with the slab scaled to its own lattice, at 510 eV (570 for vdW-DF2). The free adsorbate is in a box, at Γ with 0.01 eV of smearing. The DFT code's cutoffs are the middle of a smooth edge, and its single points have its search for lower electronic states. Its runs with the adsorbate are spin-polarised, with a free moment.", "slab": "The slab was cut from the bulk crystal, with 3 Si–Co–Si trilayers. The lowest is held at the bulk's places. Its cell has 54 Si and 27 Co, and one adsorbate on one side, which is 0.91 per nm².", "search": "The learned potential PET-MAD with D3 and another learned potential proposed poses from 240 starts and 48 further moves. DFT took a few steps in 13 trials, and went on to relax 7. The search was for the whole molecule, and didn't look for its reactions, whose products may lie much lower. Starts were put in contact, so a barrier may lie between the gas and a structure here.", "known_errors": "This sort of face wasn't checked against measurements. On others r²SCAN+rVV10 mostly bound small adsorbates too strongly, with mean errors of 23% for atoms, radicals and CO on bare metals, 31% for other molecules there and 41% on bare conducting compounds. Against the RPA on its own structures, on Cu, Ru, Mo and TiN, r²SCAN+rVV10 bound molecules more strongly by 0.42 eV on average (44%, in 38 cases), and atoms and radicals by 0.45 eV (12%, in 17). rev-vdW-DF2 did so by 21% and 13%. In 70 random cases, two searches that were at least as thorough as this one differed by over 0.05 eV in five (by up to 1.2 eV, or about 50%), and in a sixth only one of them found a minimum with the molecule whole. So a lower structure is missed in a few per cent or more. In 25 cases, 1.3 to 2 times the area moved the energy by 0.02 eV on average (1%), and 0.19 at most. On ten metallic faces two more held layers moved CO's and O's energies by 0.06 eV on average (2%), and by 0.13 at most.", "doubts": ["Some of these results are doubtful; see the notes after them."], "adsorption_energy_eV": {"r²SCAN+rVV10": -2.92, "rev-vdW-DF2": -1.88, "vdW-DF2": -2.03}, "lower_product_from_another_start": {"about": "So in r²SCAN+rVV10 the whole adsorbate is at best metastable. The barrier to this wasn't calculated and may be high, and other products may lie lower.", "spin": "Unlike the main structure, this one was calculated without spin, and wasn't tested for a magnetic state.", "binding": "It is split into F4Mo (bonded to the surface's Co and Si) and 2 × F (bonded to the surface's Si). Within the adsorbate 2 Mo–F bonds opened. Within the slab 1 Co–Si bond opened.", "energy_from_the_same_zero_eV": {"r²SCAN+rVV10": -3.44, "rev-vdW-DF2": -2.73, "vdW-DF2": -2.62}}, "in_r²SCAN+rVV10": {"geometry": {"about": "A bond here is a distance within 0.4 Å of the sum of two covalent radii, or 0.3 Å with H.", "binding": "3 of its F are each bonded to 1 Si of the surface.", "bonds_to_the_surface": {"adsorbate F (which had bonds to 1 Mo) to surface Si": {"ang": [1.69, 1.69, 1.71], "bond_index_ICOBI": [0.48, 0.48, 0.47]}}, "height_of_its_lowest_F_over_the_outermost_Si_ang": 1.53, "its_most_changed_bonds_free_and_adsorbed_ang": {"Mo–F": [[1.829, 2.243], [1.829, 2.241], [1.829, 2.199], [1.829, 1.849]]}, "largest_move_in_the_slab_but_for_H_ang": {"Co": 0.72}, "shortest_distance_to_its_periodic_images_ang": 7.78}, "parts_of_the_energy_eV": {"straining_the_slab": 0.61, "straining_the_adsorbate": 4.49, "joining_the_two_in_those_shapes": -8.02}, "rVV10's_term_within_the_whole_eV": -0.4, "bader_charges_e": {"net_on_the_adsorbate's_atoms": -2.0, "at_its_closest_bonds_before_and_after": {"adsorbate F (which had bonds to 1 Mo)": [-0.54, -0.88], "surface Si": [0.41, 0.96]}}, "dipole_of_the_free_adsorbate_debye": 0.0, "work_function_clean_and_covered_eV": [5.33, 5.84], "moments_muB": {"free_adsorbate": 0.0, "clean_slab": 0.0, "slab_with_the_adsorbate": 2.13, "of_which_on_the_adsorbate_by_hirshfeld": 2.11}, "other_relaxed_structures": [{"binding": "2 of its F are each bonded to 1 Si of the surface.", "closest_bonds": ["adsorbate F (which had bonds to 1 Mo) to surface Si, 1.69 Å", "adsorbate F (which had bonds to 1 Mo) to surface Si, 1.69 Å"], "spin": "Unlike the main structure, this one was calculated without spin, and wasn't tested for a magnetic state."}], "structure": {"about": "In Å, from the slab's nearest atom, with z along the outward normal.", "cell_ang": [[11.259, 0.0, 0.0], [-5.629, 9.75, 0.0], [0.0, 0.0, 29.0]], "adsorbate": ["Mo -0.26 1.99 2.93", "F -1.83 1.09 3.30", "F 1.37 2.94 1.81", "F -1.70 3.17 1.68", "F 0.04 0.16 1.68", "F -0.25 3.54 3.95", "F 1.08 1.22 3.95"], "nearest_atoms_of_the_slab": ["Si 0.00 0.00 0.00", "Si -1.86 3.22 0.00", "Si 1.84 3.21 0.19", "Co 0.08 4.36 -0.81", "Co 1.96 1.10 -0.81", "Co -1.84 1.08 -0.82", "Si 0.05 2.17 -1.19", "Co 0.02 -2.17 -0.76", "Co -3.73 4.32 -0.76", "Co 3.78 4.33 -0.30", "Si 1.93 -1.09 -1.12", "Si -1.83 5.43 -1.13", "Si -3.63 0.05 0.19", "Si 1.96 5.45 -1.00", "Si 3.84 2.19 -1.00", "Si -1.98 -1.16 -1.29", "Si -3.85 2.08 -1.29"]}}, "as_the_other_functionals_relaxed_it": {"rev-vdW-DF2": {"lattice_longer_by_percent": 0.8, "bond_from_its_F_to_Si_ang": 1.72}, "vdW-DF2": {"lattice_longer_by_percent": 3.1, "bond_from_its_F_to_Si_ang": 1.74}}, "orbital_levels_from_the_vacuum_eV": {"about": "An empty level within 1.2 eV of the vacuum is left out.", "r²SCAN+rVV10": {"free_adsorbate": {"highest_filled": -11.13, "lowest_empty": -6.26}}}, "notes_on_the_results": {"doubts": ["It counts as whole, but has 3 Mo–F bonds stretched by over 18%, and so has gone part of the way to a reaction.", "An atom of the slab more than 5 Å from the adsorbate moved by 0.4 Å, so the value may depend on the size of the cell."]}, "runs_below": "They are those on the slab with its adsorbate, and any that ran out of memory. The references' had like inputs, and are left out with their warnings. The first steps were stopped after six on purpose, which the DFT code can call a failure.", "run_times": ["relaxations with a learned potential, and not DFT (88 atoms): 35 s on one shared H100.", "search for poses with the learned potential PET-MAD-S 1.6.0 and D3 (88 atoms): 1,384 s on 16 vCPUs (AMD EPYC).", "r²SCAN+rVV10 first steps from several poses in the DFT code, 4 runs (88 atoms): 1,114 to 3,123 s each on 8 vCPUs (AMD EPYC, Intel Xeon).", "r²SCAN+rVV10 relaxation, 7 runs (88 atoms): 328 to 1,624 s each on 8 vCPUs (AMD EPYC, Intel Xeon).", "r²SCAN+rVV10 single point, 2 runs (88 atoms): 1,213 to 1,735 s each on 16 vCPUs (AMD EPYC, Intel Xeon).", "r²SCAN+rVV10 relaxation (88 atoms): 399 s on 16 vCPUs (AMD EPYC).", "r²SCAN+rVV10 single point, 2 runs (88 atoms): 290 to 616 s each on 8 vCPUs (AMD EPYC, Intel Xeon).", "rev-vdW-DF2 relaxation (88 atoms): 457 s on 16 vCPUs (Intel Xeon).", "rev-vdW-DF2 single point (88 atoms): 217 s on 16 vCPUs (AMD EPYC).", "vdW-DF2 relaxation (88 atoms): 424 s on 16 vCPUs (AMD EPYC).", "vdW-DF2 single point (88 atoms): 349 s on 16 vCPUs (AMD EPYC).", "rev-vdW-DF2 relaxation (88 atoms): 199 s on 8 vCPUs (AMD EPYC).", "rev-vdW-DF2 single point (88 atoms): 69 s on 8 vCPUs (AMD EPYC).", "vdW-DF2 relaxation (88 atoms): 976 s on 8 vCPUs (Intel Xeon).", "vdW-DF2 single point (88 atoms): 144 s on 8 vCPUs (AMD EPYC)."]}